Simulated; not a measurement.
{"material": "amorphous SiO₂/largely crystalline HfO₂ with an oxide layer of 75% V and 25% Sc", "family": "dipole layers between amorphous silica and largely crystalline hafnia", "design": {"dopant": "V", "codopant": "Sc", "share": 25}, "added_cations_1e14_per_cm2": {"Sc": 1.81, "V": 5.44}, "method": "Learned potentials made this structure. NEP89 quenched the two films, and PET-MAD relaxed them, and then, with every mass set to 25 u, melted the middle of the stack at 5000 K, held it at 3200 K for 4.5 ps, cooled it to 1400 K in 9 ps and then to 100 K, and relaxed it. r²SCAN at 500 eV (PAW, Γ point, dipole correction) then relaxed it for up to 12 steps, towards 0.12 eV/Å. Atoms tagged 0 stayed where the potentials put them, and those tagged 2 moved as one body. The undoped stacks' and crystalline oxides' values were calculated beforehand in the DFT code, with the same PAW files. A threshold shift is the vacuum step of a blank, which is the same stack with a layer of HfO₂, less this stack's.", "check_against_measurements": "This method missed its check: for six elements, differences between mean shifts were 0.32 V off, where 0.25 was allowed and predicting no change gives 0.44. That supports a large change's direction, and not its size. The other quantities are unchecked. Measured with Sc alone, in other stacks: −0.05 V for a whole film of its oxide, with fixed charge taken out (Adachi et al., ECS Transactions 11(4), 157, 2007). No measured shift was compared for V.", "limits": "There is no silicon channel, gate metal or fixed charge, and the layer was put at the interface by hand. The potentials have no explicit long-range electrostatics. PET-MAD's energies favour large dipoles more than r²SCAN's do, so it probably exaggerates differences between layers. The slab's free faces can set its gap. The melt's height is fixed by an assumed volume for each oxide, which the added thickness mostly repeats.", "note": "This is one small glass. Its step scatters from glass to glass by 0.6 to 1.2 V, depending on the layer, so only the mean of many is a prediction. A state's shares are as the DFT code divides it among the atoms, and another division would give other shares.", "zero_of_the_shifts": "The blank only adds HfO₂ to HfO₂, which should shift nothing, yet its vacuum step lies 0.26 ± 0.05 V from that of the stack with no layer, for an unknown cause. So the zero of these shifts is unsure by about that much, and those from the blank were mostly more negative than the measured ones. This layer's mean shift is negative from the blank and positive from the stack with no layer, so the calculation doesn't show which way it moves a threshold.", "threshold_shift_of_all_cells_V": {"mean": -0.127, "standard_error": 0.072, "cells": 121, "mean_from_the_stack_with_no_layer": 0.141}, "r2SCAN": {"vacuum_step_hafnia_less_silica_eV": -1.416, "slab_gap_eV": 1.785, "highest_filled_state_shares": {"Si": 0.0, "O": 0.95, "Hf": 0.05, "V": 0.0, "Sc": 0.0}, "lowest_empty_state_shares": {"Si": 0.01, "O": 0.25, "Hf": 0.0, "V": 0.73, "Sc": 0.0}, "threshold_shift_V": -0.889, "largest_force_left_eV_per_angstrom": 0.08, "dopants": {"Sc": {"effective_coordination_number": 4.61, "oxygen_bond_angstrom": 2.065, "share_of_its_oxygens_on_Si": 0.2, "share_of_its_oxygens_on_Hf": 0.4}, "V": {"effective_coordination_number": 3.68, "oxygen_bond_angstrom": 1.71, "share_of_its_oxygens_on_Si": 0.43, "share_of_its_oxygens_on_Hf": 0.26}}, "Si_O_Si_bridges": 42, "oxygens_on_one_Si": 13, "O_O_bonds": 0}, "structure_from_the_learned_potentials": {"cell_angstrom": [10.5, 10.5, 30.0], "elements": "Si O Si Si Si O O Si O O Si O O O O O Si O Si O O O O Si O Si Si O O O O Si O O O Si Si Si O O O Si Si Si Si O Si O O O O O O Si O O Si O O O O O O O O O Si O O Si O O Hf Hf O O O O Hf O Hf O O O O O O O Hf O O O O Hf Hf O O O Hf Hf O O Hf Hf O O O Hf O O O O O O O Hf Hf O Hf O O O O O O O O Hf O Hf O Hf Hf O O Hf O Hf O Hf O Hf Hf O V O O O V O V Sc O O O V V O O O O O O Sc O O O O V O", "tags": "00010100000110000111010101100011010000111011011010101100001101001110101121222121112211121121222212212221221122112221221111221112121121122122111111111111111111111111111111", "positions_angstrom": [[4.517, 4.554, 6.352], [3.075, 4.313, 7.045], [4.161, 9.939, 6.369], [9.234, 7.804, 12.105], [8.043, 7.101, 6.435], [4.209, 0.41, 10.406], [4.951, 3.144, 5.696], [3.866, 0.668, 8.85], [1.1, 3.578, 8.712], [8.564, 9.489, 8.801], [5.426, 1.963, 6.713], [10.06, 10.448, 10.642], [7.446, 4.948, 11.424], [9.339, 2.092, 8.44], [1.422, 2.11, 6.605], [8.844, 5.83, 5.838], [1.598, 0.598, 7.185], [5.29, 8.261, 14.622], [3.806, 10.075, 11.834], [8.212, 8.706, 11.26], [9.036, 8.365, 6.497], [4.765, 4.624, 11.308], [6.899, 2.22, 7.278], [8.85, 2.854, 17.228], [2.257, 0.732, 8.664], [5.995, 5.666, 11.269], [8.527, 10.009, 10.329], [7.51, 6.721, 7.932], [4.508, 1.939, 8.066], [8.569, 0.456, 6.543], [2.001, 1.039, 16.458], [0.657, 10.091, 11.773], [5.689, 4.797, 7.459], [2.886, 2.804, 11.891], [2.621, 10.382, 6.15], [6.006, 6.187, 8.231], [9.541, 4.578, 6.554], [8.461, 1.982, 7.059], [5.837, 6.766, 12.448], [5.844, 6.3, 9.81], [3.811, 8.479, 12.302], [9.264, 9.726, 7.333], [4.398, 3.369, 12.234], [3.796, 5.08, 14.759], [1.624, 3.633, 7.159], [7.506, 1.122, 13.33], [6.448, 0.933, 12.036], [5.227, 0.574, 5.898], [9.625, 6.459, 11.276], [0.638, 4.596, 6.295], [3.648, 6.448, 13.916], [5.017, 7.252, 7.51], [8.592, 7.354, 13.533], [4.656, 7.531, 13.265], [9.304, 4.631, 8.187], [4.519, 5.859, 5.361], [5.155, 7.275, 5.884], [0.322, 10.137, 7.378], [5.475, 4.965, 18.921], [2.149, 9.9, 11.296], [6.736, 7.377, 5.5], [2.468, 4.789, 15.586], [4.384, 8.617, 5.463], [4.37, 9.854, 8.009], [0.019, 8.755, 12.589], [9.711, 3.788, 10.626], [9.062, 4.936, 11.579], [8.979, 3.137, 6.037], [5.093, 5.18, 15.809], [10.008, 3.449, 9.072], [5.47, 10.217, 12.349], [5.535, 2.511, 19.122], [3.703, 2.871, 23.119], [1.98, 6.452, 20.473], [8.946, 1.46, 22.633], [3.705, 1.498, 24.593], [1.956, 3.989, 22.817], [6.642, 8.55, 17.01], [0.204, 2.874, 23.114], [7.165, 5.355, 20.838], [5.467, 1.101, 20.511], [3.321, 0.556, 13.204], [5.451, 1.46, 22.633], [3.701, 6.758, 24.564], [8.878, 2.341, 18.811], [0.184, 7.853, 20.917], [7.315, 2.547, 20.993], [1.958, 9.245, 22.805], [5.426, 6.422, 20.51], [3.94, 3.308, 17.243], [7.203, 4.319, 24.637], [0.27, 5.34, 20.782], [3.7, 4.316, 24.639], [0.206, 8.129, 23.085], [5.451, 5.467, 24.203], [8.952, 3.986, 22.822], [8.62, 1.795, 16.016], [3.709, 9.554, 24.623], [8.956, 0.204, 24.211], [0.145, 9.018, 19.167], [5.451, 3.986, 22.827], [0.205, 4.319, 24.632], [7.206, 8.125, 23.089], [3.73, 3.8, 19.312], [0.202, 6.758, 24.557], [5.449, 6.714, 22.611], [3.645, 2.563, 20.941], [8.979, 6.434, 20.511], [5.46, 9.243, 22.808], [1.955, 6.718, 22.607], [1.93, 2.506, 18.89], [3.709, 5.308, 20.727], [7.2, 1.5, 24.594], [0.207, 9.556, 24.623], [0.205, 1.5, 24.584], [8.939, 1.078, 20.486], [3.707, 8.126, 23.087], [7.2, 6.759, 24.566], [7.157, 3.878, 19.467], [3.69, 7.845, 20.967], [8.956, 7.711, 18.96], [8.886, 10.189, 18.933], [8.947, 6.715, 22.608], [7.21, 9.555, 24.628], [8.968, 4.868, 19.154], [0.375, 9.221, 17.02], [0.241, 0.035, 20.598], [1.955, 5.467, 24.196], [1.847, 9.304, 15.075], [7.2, 2.872, 23.12], [0.165, 2.569, 20.898], [7.186, 9.015, 19.255], [8.953, 5.466, 24.198], [5.852, 2.68, 15.526], [1.974, 7.787, 18.993], [5.458, 0.204, 24.212], [1.959, 1.462, 22.631], [0.27, 3.895, 19.343], [8.956, 9.244, 22.806], [1.959, 0.204, 24.209], [7.216, 7.854, 20.932], [1.957, 1.166, 20.417], [3.742, 9.043, 19.273], [10.41, 6.626, 15.31], [2.032, 9.93, 16.66], [7.993, 5.373, 15.375], [6.218, 0.15, 15.587], [4.265, 3.888, 13.752], [5.581, 3.733, 16.663], [7.434, 0.648, 10.744], [5.44, 9.142, 16.098], [1.925, 3.182, 16.53], [5.488, 10.227, 18.967], [0.602, 0.899, 12.771], [9.482, 4.66, 13.132], [9.141, 5.882, 14.421], [2.108, 1.753, 13.105], [2.015, 10.238, 18.743], [10.355, 3.494, 17.134], [5.614, 2.323, 11.996], [5.39, 7.746, 19.055], [3.661, 0.038, 20.685], [3.841, 9.262, 16.978], [10.47, 8.587, 15.096], [8.77, 9.843, 14.947], [1.971, 4.96, 18.92], [7.412, 3.691, 17.338], [1.819, 2.533, 14.502], [7.776, 0.652, 14.968], [7.212, 0.01, 20.763]]}, "structure_after_r2SCAN": {"cell_angstrom": [10.5, 10.5, 30.0], "elements": "Si O Si Si Si O O Si O O Si O O O O O Si O Si O O O O Si O Si Si O O O O Si O O O Si Si Si O O O Si Si Si Si O Si O O O O O O Si O O Si O O O O O O O O O Si O O Si O O Hf Hf O O O O Hf O Hf O O O O O O O Hf O O O O Hf Hf O O O Hf Hf O O Hf Hf O O O Hf O O O O O O O Hf Hf O Hf O O O O O O O O Hf O Hf O Hf Hf O O Hf O Hf O Hf O Hf Hf O V O O O V O V Sc O O O V V O O O O O O Sc O O O O V O", "tags": "00010100000110000111010101100011010000111011011010101100001101001110101121222121112211121121222212212221221122112221221111221112121121122122111111111111111111111111111111", "positions_angstrom": [[4.517, 4.554, 6.352], [3.075, 4.313, 7.045], [4.161, 9.939, 6.369], [9.368, 7.657, 12.112], [8.043, 7.101, 6.435], [4.263, 0.374, 10.388], [4.951, 3.144, 5.696], [3.866, 0.668, 8.85], [1.1, 3.578, 8.712], [8.564, 9.489, 8.801], [5.426, 1.963, 6.713], [10.256, 10.255, 10.593], [7.531, 4.831, 11.238], [9.339, 2.092, 8.44], [1.422, 2.11, 6.605], [8.844, 5.83, 5.838], [1.598, 0.598, 7.185], [5.643, 8.169, 14.489], [3.986, 9.884, 11.757], [8.377, 8.605, 11.28], [9.036, 8.365, 6.497], [4.911, 4.386, 11.208], [6.899, 2.22, 7.278], [9.267, 2.392, 17.14], [2.257, 0.732, 8.664], [6.067, 5.508, 11.188], [8.686, 9.91, 10.343], [7.51, 6.721, 7.932], [4.508, 1.939, 8.066], [8.569, 0.456, 6.543], [2.447, 0.622, 16.441], [0.844, 9.883, 11.725], [5.689, 4.797, 7.459], [3.102, 2.598, 11.929], [2.621, 10.382, 6.15], [6.006, 6.187, 8.231], [9.541, 4.578, 6.554], [8.461, 1.982, 7.059], [5.96, 6.516, 12.443], [5.815, 6.268, 9.806], [4.011, 8.288, 12.266], [9.264, 9.726, 7.333], [4.604, 3.2, 12.241], [4.069, 4.928, 14.814], [1.624, 3.633, 7.159], [7.708, 0.77, 13.334], [6.645, 0.758, 12.044], [5.227, 0.574, 5.898], [9.738, 6.308, 11.288], [0.638, 4.596, 6.295], [3.884, 6.352, 14.064], [5.017, 7.252, 7.51], [8.713, 7.18, 13.526], [4.853, 7.37, 13.261], [9.304, 4.631, 8.187], [4.519, 5.859, 5.361], [5.155, 7.275, 5.884], [0.322, 10.137, 7.378], [5.916, 4.331, 18.76], [2.328, 9.66, 11.242], [6.736, 7.377, 5.5], [2.78, 4.529, 15.651], [4.384, 8.617, 5.463], [4.37, 9.854, 8.009], [0.206, 8.554, 12.549], [9.792, 3.676, 10.645], [9.109, 4.813, 11.568], [8.979, 3.137, 6.037], [5.381, 4.975, 15.84], [10.008, 3.449, 9.072], [5.659, 10.02, 12.178], [5.928, 1.872, 19.048], [4.136, 2.135, 22.997], [2.412, 5.791, 20.331], [9.38, 0.724, 22.511], [4.139, 0.763, 24.471], [2.389, 3.253, 22.694], [7.037, 8.02, 16.851], [0.638, 2.138, 22.992], [7.57, 4.659, 20.733], [5.897, 0.42, 20.399], [3.529, 0.304, 13.169], [5.885, 0.724, 22.511], [4.134, 6.023, 24.442], [9.252, 1.705, 18.649], [0.622, 7.156, 20.782], [7.751, 1.835, 20.863], [2.392, 8.51, 22.683], [5.858, 5.758, 20.372], [4.394, 2.867, 17.099], [7.637, 3.584, 24.515], [0.724, 4.662, 20.689], [4.134, 3.581, 24.517], [0.64, 7.393, 22.963], [5.885, 4.731, 24.081], [9.385, 3.25, 22.7], [9.08, 1.455, 15.827], [4.143, 8.819, 24.501], [9.39, -0.532, 24.089], [0.564, 8.365, 19.042], [5.885, 3.251, 22.705], [0.639, 3.583, 24.51], [7.64, 7.39, 22.967], [4.172, 3.123, 19.215], [0.636, 6.023, 24.435], [5.882, 5.978, 22.489], [4.078, 1.853, 20.836], [9.402, 5.765, 20.394], [5.894, 8.508, 22.686], [2.389, 5.983, 22.485], [2.388, 1.887, 18.824], [4.14, 4.617, 20.592], [7.634, 0.765, 24.472], [0.641, 8.821, 24.501], [0.639, 0.764, 24.462], [9.362, 0.406, 20.35], [4.141, 7.39, 22.964], [7.634, 6.023, 24.443], [7.569, 3.204, 19.366], [4.128, 7.14, 20.826], [9.395, 7.058, 18.839], [9.306, 9.544, 18.801], [9.381, 5.979, 22.486], [7.644, 8.82, 24.506], [9.396, 4.199, 19.096], [0.786, 8.786, 16.933], [0.673, -0.652, 20.467], [2.388, 4.731, 24.074], [2.25, 8.934, 14.997], [7.634, 2.137, 22.998], [0.581, 1.861, 20.776], [7.62, 8.358, 19.136], [9.387, 4.731, 24.076], [6.274, 2.554, 15.311], [2.404, 7.17, 18.865], [5.892, -0.531, 24.09], [2.393, 0.727, 22.509], [0.709, 3.242, 19.277], [9.389, 8.508, 22.684], [2.392, -0.531, 24.087], [7.646, 7.149, 20.792], [2.398, 0.49, 20.318], [4.176, 8.382, 19.151], [10.678, 6.34, 15.127], [2.458, 9.515, 16.613], [8.197, 5.319, 15.547], [6.649, -0.11, 15.777], [4.506, 3.812, 13.719], [5.989, 3.488, 16.552], [7.657, 0.591, 10.767], [5.862, 8.813, 16.071], [2.348, 2.852, 16.528], [5.926, 9.592, 18.829], [0.823, 0.671, 12.751], [9.378, 4.472, 13.135], [9.244, 5.715, 14.43], [2.337, 1.509, 13.101], [2.481, 9.642, 18.622], [10.777, 3.007, 17.096], [5.832, 2.152, 12.102], [5.827, 7.101, 18.915], [4.099, -0.666, 20.582], [4.262, 8.776, 16.882], [10.878, 8.293, 15.004], [9.112, 9.5, 14.888], [2.39, 4.321, 18.756], [7.833, 3.214, 17.239], [2.13, 2.24, 14.536], [8.122, 0.306, 14.938], [7.644, -0.692, 20.645]]}, "run_times": ["melt and quench of 2 cells with the learned potential PET-MAD, 64 runs (170 atoms): 3,135 to 6,532 s each on 4 vCPUs (AMD EPYC).", "r²SCAN relaxation, 127 runs (170 atoms): 95 to 1,466 s each on 16 vCPUs (AMD EPYC, Intel Xeon).", "HSE06 single point, 4 runs (170 atoms): 606 to 835 s each on 16 vCPUs (AMD EPYC)."]}